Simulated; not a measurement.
{"formula": "Rb2MnGeS4", "space_group": "Fddd", "property": "relaxed structure and formation energy", "method": {"name": "r²SCAN+rVV10", "program": "dft"}, "notes": ["A learned potential took the relaxation's first steps, and DFT finished it. No distortion of lower symmetry was looked for, except any that an order of spins or orbitals brings, so the crystal may be unstable against one.", "The hull is built from a list of measured and predicted phases of these elements, in the same method. Most of those were relaxed by a learned potential and then loosely by DFT, which in a few left the potential's cell as it was.", "In our tests the cohesive energies of 22 transition metals missed by 0.4 eV per atom on average, and a compound carries its elements' errors in proportion.", "Our list of phases has no other structure of this formula, so none was compared.", "Its gap is called direct or indirect in the zone of the magnetic cell, which is twice as large as the crystal's primitive cell and folds its bands.", "Without a U, the gap in r²SCAN+rVV10 of a compound with moments on an open d shell can be several times too narrow.", "r²SCAN+rVV10 can choose the wrong magnetic order, or give one to a crystal that really has none."], "structure": {"origin_choice": 2, "cell": {"a": 5.852, "b": 13.163, "c": 23.61}, "sites": [["Rb", "16g", 0.125, 0.125, 0.3034], ["Mn", "8a", 0.125, 0.125, 0.125], ["Ge", "8b", 0.125, 0.125, 0.625], ["S", "32h", 0.1022, 0.2772, 0.8227]], "relaxed_in": "r²SCAN+rVV10", "before_relaxation": {"source": "a calculated one from the Alexandria database", "space_group": "Fddd", "origin_choice": 2, "cell": {"a": 5.911, "b": 13.72, "c": 24.147}, "sites": [["Rb", "16g", 0.125, 0.125, 0.3045], ["Mn", "8a", 0.125, 0.125, 0.125], ["Ge", "8b", 0.125, 0.125, 0.625], ["S", "32h", 0.1041, 0.2802, 0.824]]}}, "values": {"formation_energy_eV_per_atom": -1.072, "energy_above_hull_meV_per_atom": 48, "cohesive_energy_eV_per_atom": 3.76, "band_gap_eV": 2.14, "gap_is_direct": false, "least_direct_gap_eV": 2.19, "density_g_per_cm3": 3.12, "volume_Å3_per_atom": 28.42, "magnetic_order": "antiferromagnetic", "kind_of_order_is_decided_in_this_method": true, "net_moment_μB_per_formula_unit": 0.0, "dimensions_of_bonding": 3, "is_polar": false, "nearest_neighbours_Å": {"Ge–S": 2.22, "Mn–S": 2.39, "Rb–S": 3.47}, "neighbours": {"Rb": "8 S at 3.47 to 3.69 Å", "Mn": "4 S at 2.39 Å [MnS₄ tetrahedron, angles 96 to 118°]", "Ge": "4 S at 2.22 Å [GeS₄ tetrahedron]", "S": "1 Ge at 2.22 Å, 1 Mn at 2.39 Å (Ge–S–Mn 79°) and 4 Rb at 3.47 to 3.69 Å"}, "shortest_distances_of_other_pairs_Å": {"Mn–Ge": 2.93, "Rb–Mn": 3.98, "Rb–Ge": 3.98}, "lowest_mixture_of_other_formulas": [{"formula": "Rb2Mn3S4", "space_group": "Ibam", "share_of_atoms": 0.375, "formation_energy_eV_per_atom": -1.315, "structure_is_from": "the Materials Project"}, {"formula": "Rb2Ge2S5", "space_group": "C2/c", "share_of_atoms": 0.375, "formation_energy_eV_per_atom": -0.922, "structure_is_from": "the Materials Project"}, {"formula": "Rb2GeS3", "space_group": "C2/m", "share_of_atoms": 0.25, "formation_energy_eV_per_atom": -1.125, "structure_is_from": "the Materials Project"}], "energy_above_that_mixture_meV_per_atom": 48}, "notes_on_the_results": {"notes": ["Through its 4 S, Mn shares edges with 2 Ge. Through its 4 S, Ge shares edges with 2 Mn. That count leaves out Rb.", "The formation energy is relative to bcc Rb, antiferromagnetic δ-Mn (lower in r²SCAN+rVV10 than its usual form), diamond Ge and orthorhombic S₈."], "on_the_method": {"known_error": "On compounds with a large volume per atom in our tests, it missed measured formation enthalpies by 0.06 eV per atom and volumes by 1.7% on average. Its competing phases and elements may have used any of our builds. Put on one zero, their energies agreed within 0.13 meV per atom in nine of ten, but about one magnetic run in fifty ended in another state."}}, "run_times": {"relaxation_and_ground_state": ["The learned potential PET-OMat, first guess at the structure, which DFT may not use (16 atoms): 8 s on 4 vCPUs (Intel Xeon).", "r²SCAN+rVV10 single point, 4 runs (16 atoms, spin-polarised): from 26 s to 33 s (both of those: 20 k-points, light settings) on 4 vCPUs (Intel Xeon), summing to 2.0 min.", "r²SCAN+rVV10 single point, 6 runs (spin-polarised): from 5 s (32 atoms, 10 k-points, light settings) to 45 s (32 atoms, 60 k-points) on 16 vCPUs, summing to 2.1 min.", "r²SCAN+rVV10 relaxation (16 atoms, 20 k-points, spin-polarised, 6 steps): 8 s on 16 vCPUs (AMD EPYC).", "r²SCAN+rVV10 single point with band energies, 2 runs (32 atoms, 60 k-points, spin-polarised): 53 s (bands at 82 k-points) and 83 s (bands at 37 k-points) on 16 vCPUs.", "Together these used 81 vCPU-minutes."]}}